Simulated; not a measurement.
{"formula": "MgInGaSe4", "space_group": "I-4", "property": "Seebeck coefficient against doping and temperature", "of": {"carriers": "electrons"}, "method": {"name": "Boltzmann equation at a constant relaxation time, on r²SCAN's bands with spin–orbit coupling and without rVV10", "program": "The DFT code and BoltzTraP2 26.3.1", "known_error": "In our only tests with gaps over 1 eV in r²SCAN, on three oxides and TiCoSb, whose gaps reach 2.2 eV, it fell short of all 14 measured coefficients, typically by a third."}, "notes": ["BoltzTraP2 interpolated the bands from 208 k-points that symmetry leaves distinct, and misses further points near the edges by about 2 meV.", "Each mass is that of one parabolic band with as many electrons and the same conductivity or Seebeck coefficient.", "The values without an axis are for grains of all orientations side by side.", "While one sign of carrier conducts, the coefficient depends on how the relaxation time changes with energy, and not on its length. The second set of values has scattering in proportion to the density of states, which in doped crystals missed measurements by more, nearly always falling short, and sometimes had the wrong sign.", "The highest power factor is sought among the dopings of 10¹⁷ to 10²¹ per cm³ that give the coefficient the carriers' own sign, and leave the Fermi level within 0.5 eV of the gap.", "Doping only moves the Fermi level in the static crystal's bands, which is crude at 10²¹ per cm³. Phonon drag and polarons are left out, and whether the crystal can be so doped or so heated isn't calculated.", "The remaining notes are on the crystal's structure and ground state.", "The gap in r²SCAN+rVV10 is typically 20 to 30% too narrow, by our tests."], "caution": "Some of these results are doubtful; see the notes after them.", "structure": {"cell": {"a": 5.873, "c": 10.936}, "sites": [["Mg", "2a", 0, 0, 0], ["In", "2b", 0, 0, 0.5], ["Ga", "2c", 0, 0.5, 0.25], ["Se", "8g", 0.2461, 0.2509, 0.8594]], "relaxed_in": "r²SCAN+rVV10", "starting_structure": "a calculated one from the Alexandria database"}, "values": {"net_doping_per_cm3": [1e+18, 1e+19, 1e+20, 1e+21], "seebeck_coefficient_microvolt_per_K": {"300 K": [-297, -124, -33, null], "600 K": [-388, -200, -66, null], "900 K": [-445, -253, -99, null]}, "seebeck_coefficient_with_scattering_by_density_of_states_microvolt_per_K": {"300 K": [-245, -84, -11, null], "600 K": [-332, -148, -24, null], "900 K": [-384, -193, -41, null]}, "seebeck_coefficient_by_axis_microvolt_per_K": {"a": {"300 K": [-297, -124, -34, null], "600 K": [-389, -201, -67, null], "900 K": [-446, -254, -100, null]}, "c": {"300 K": [-296, -123, -33, null], "600 K": [-387, -199, -65, null], "900 K": [-443, -251, -95, null]}}, "conductivity_over_relaxation_time_1e18_per_ohm_m_s": {"300 K": [0.13, 1.2, 9.3, null], "600 K": [0.12, 1.1, 9.0, null], "900 K": [0.11, 1.0, 8.5, null]}, "conductivity_over_relaxation_time_by_axis_1e18_per_ohm_m_s": {"a": {"300 K": [0.14, 1.3, 10, null], "600 K": [0.13, 1.2, 9.8, null], "900 K": [0.12, 1.1, 9.3, null]}, "c": {"300 K": [0.1, 0.99, 7.5, null], "600 K": [0.096, 0.93, 7.3, null], "900 K": [0.087, 0.85, 6.8, null]}}, "fermi_level_above_the_conduction_band_bottom_eV": {"300 K": [-0.02, 0.07, 0.31, null], "600 K": [-0.1, 0.04, 0.3, null], "900 K": [-0.21, -0.01, 0.28, null]}, "conductivity_mass_in_electron_masses": {"300 K": [0.22, 0.23, 0.3, null], "600 K": [0.24, 0.25, 0.31, null], "900 K": [0.26, 0.27, 0.33, null]}, "seebeck_mass_in_electron_masses": {"300 K": [0.21, 0.22, 0.24, null], "600 K": [0.22, 0.22, 0.24, null], "900 K": [0.23, 0.23, 0.26, null]}, "highest_power_factor_over_relaxation_time_1e10_W_per_m_K2_s": {"300 K": 1.8, "600 K": 5.0, "900 K": 8.8}, "doping_at_that_power_factor_per_cm3": {"300 K": 9e+18, "600 K": 2e+19, "900 K": 5e+19}, "seebeck_coefficient_at_that_power_factor_microvolt_per_K": {"300 K": -133, "600 K": -138, "900 K": -139}, "gap_of_these_bands_eV": 2.14}, "ground_state": {"method": "r²SCAN+rVV10", "program": "dft", "energy_above_hull_meV_per_atom": 7, "magnetic_order": "none"}, "notes_on_the_results": {"notes": ["The bands have a gap of 2.14 eV, against a gap of 2.26 eV without spin–orbit coupling.", "Within 0.3 eV of their bottom, the conduction bands have minima at Γ (one valley).", "A null Seebeck coefficient at one doping is where the Fermi level would lie over 0.5 eV beyond the gap, which wasn't calculated."]}, "run_times": {"this_property": ["r²SCAN single point, 2 runs (7 atoms): 10 s (4×4×4 k-mesh) and 13 s (200 k-points) on 4 vCPUs (AMD EPYC).", "r²SCAN single point with band energies, 2 runs (7 atoms, 4×4×4 k-mesh): 11 s (bands at 18 k-points) and 17 s (bands at 62 k-points) on 4 vCPUs (AMD EPYC).", "r²SCAN+SOC single point with band energies, 3 runs (7 atoms, 4×4×4 k-mesh): from 16 s (bands at 34 k-points) to 26 s (bands at 120 k-points) on 16 vCPUs (AMD EPYC), summing to 61 s.", "r²SCAN+SOC single point with band energies (7 atoms, 4×4×4 k-mesh, bands at 3 k-points): 11 s on 4 vCPUs (AMD EPYC).", "BoltzTraP2, band interpolation and Boltzmann transport (7 atoms, 14 bands, 208 irreducible k-points): 14 s on 4 vCPUs (AMD EPYC).", "BoltzTraP2, band interpolation and search for valleys (7 atoms, 14 bands, 208 irreducible k-points): 11 s on 4 vCPUs (AMD EPYC).", "Together these used 22 vCPU-minutes."]}}